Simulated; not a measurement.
{"formula": "Ca4Ni", "space_group": "Ibam", "property": "electric field gradients and quadrupole couplings", "method": {"name": "r²SCAN", "program": "our DFT code", "known_error": "In our tests on 74 crystals, none a known magnet or with a U, 83 quadrupole couplings lay typically 10% from the measured ones, but small ones can be far off, and in four salts with nearly degenerate d orbitals Fe's Mössbauer splittings were mostly 1.6 to 3 times too large."}, "notes": ["The gradients are for atoms at rest. Vzz is the tensor's principal value of largest size. A coupling is the size of eQVzz/h, for the isotope's tabulated quadrupole moment Q (Stone, IAEA, INDC(NDS)-0833, 2021). A site's number counts its element's sites in the structure's order.", "The gradient at Ni is less sure than the known error says. In our repeats of gradients over 0.3 × 10²¹ V/m² that passed our other checks, our DFT code's and VASP's sizes differed by over a quarter at 17 of 48 sites of Ni and 12 of 44 of Ir, against 4% of all others.", "The gradients are those of the magnetic state, whose order, uneven filling of the orbitals or slight distortion can give a site a gradient or an asymmetry that the structure's symmetry forbids. Where it makes a site's atoms differ, the largest is given. An NQR line leaves out the hyperfine field of that order, which would split it."], "caution": "Some of these results are doubtful; see the notes after them.", "values": {"sites": {"Ca1": {"Vzz_1e21_V_per_m2": 1.38, "asymmetry": 0.45, "Vzz_axis": "at 85° to its shortest bond (to Ni)", "isotope": "43Ca", "quadrupole_coupling_size_MHz": 1.36, "highest_NQR_line_MHz": 0.286}, "Ca2": {"Vzz_1e21_V_per_m2": 2.37, "asymmetry": 0.27, "Vzz_axis": "at 88° to its shortest bond (to Ni)", "isotope": "43Ca", "quadrupole_coupling_size_MHz": 2.34, "highest_NQR_line_MHz": 0.498}, "Ni": {"Vzz_1e21_V_per_m2": 1.37, "asymmetry": 0.01, "isotope": "61Ni", "quadrupole_coupling_size_MHz": 5.37, "highest_NQR_line_MHz": 2.68}}}, "structure": {"cell": {"a": 7.225, "b": 14.537, "c": 6.425}, "sites": [["Ca", "8j", 0.1495, 0.1653, 0], ["Ca", "8j", 0.1965, 0.427, 0], ["Ni", "4a", 0, 0, 0.25]], "relaxed_in": "r²SCAN", "starting_structure": "a calculated one from the Alexandria database"}, "ground_state": {"method": "r²SCAN", "program": "our DFT code", "energy_above_hull_meV_per_atom": 69, "magnetic_order": "ferrimagnetic", "kind_of_order_is_decided_in_this_method": false}, "notes_on_the_results": {"notes": ["At Ni, a coarser mesh of k-points may change the gradient by up to a quarter, or by 0.04 × 10²¹ V/m² where it is small.", "The remaining notes are on the crystal's structure and ground state.", "Another structure of this formula, one from Alexandria in space group Pm-3m, lies 21 meV per atom below the crystal.", "The magnetic order is undecided, since the lowest states are too close to rank with confidence. DFT often gives a metal weak moments that the real one lacks, so this one's may not be real."]}, "run_times": {"this_property": ["Our DFT code, r²SCAN single point with electric field gradients, 2 runs (10 atoms, spin-polarised): 73 s (600 k-points) and 2.2 min (1,176 k-points) on 16 vCPUs (AMD EPYC)."]}}